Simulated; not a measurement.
{"formula": "AgAu12Zn3", "space_group": "P4/mmm", "property": "relaxed structure and formation energy", "method": {"name": "r²SCAN", "program": "dft", "known_error": "On alloys and other crystals with few anions or none in our tests, it missed measured formation enthalpies by 0.05 eV per atom and volumes by 1.5% on average. Its competing phases and elements may have used any of our builds. Put on one zero, their energies agreed within 0.13 meV per atom in nine of ten, but about one magnetic run in fifty ended in another state."}, "notes": ["A learned potential took the relaxation's first steps, and DFT finished it. No distortion of lower symmetry was looked for, except any that an order of spins or orbitals brings, so the crystal may be unstable against one.", "The values with spin–orbit coupling rest on a further run, with no atom moved. All the others leave it out.", "The hull is built from a list of measured and predicted phases of these elements, in the same method. Most of those were relaxed by a learned potential and then loosely by DFT, which in a few left the potential's cell as it was.", "In our tests the cohesive energies of 22 transition metals missed by 0.4 eV per atom on average, and a compound carries its elements' errors in proportion.", "The states at the Fermi level are averaged over about 0.1 eV.", "A label such as Au1 counts that element's sites, in the structure's order.", "The formation energy is relative to fcc Ag, fcc Au and hcp Zn.", "Our list of phases has no other structure of this formula, so none was compared."], "values": {"formation_energy_eV_per_atom": -0.108, "energy_above_hull_meV_per_atom": 19, "cohesive_energy_eV_per_atom": 3.13, "band_gap_eV": 0.0, "states_at_fermi_level_per_eV_per_atom": 0.3, "unenhanced_sommerfeld_coefficient_mJ_per_K2_per_mol_of_atoms": 0.7, "density_g_per_cm3": 16.43, "volume_Å3_per_atom": 16.85, "magnetic_order": "none", "formation_energy_with_spin_orbit_eV_per_atom": -0.115, "band_gap_with_spin_orbit_eV": 0.0, "states_at_fermi_level_with_spin_orbit_per_eV_per_atom": 0.32, "dimensions_of_bonding": 3, "is_polar": false, "nearest_neighbours_Å": {"Au–Zn": 2.82, "Au–Au": 2.85, "Ag–Au": 2.88}, "neighbours": {"Ag": "12 Au (4 at 2.88 and 8 at 2.93 Å) [cuboctahedron]", "Au1": "4 Ag at 2.88 Å and 8 Au at 2.93 Å [cuboctahedron]", "Au2, Au3 and Au5": "8 Au at 2.85 to 2.88 Å and 4 Zn at 2.86 to 2.89 Å [cuboctahedron]", "Au4": "2 Zn at 2.82 Å, 8 Au (2 at 2.86, 4 at 2.88 and 2 at 2.93 Å) and 2 Ag at 2.93 Å [cuboctahedron]", "Zn1 and Zn2": "12 Au at 2.82 to 2.89 Å [cuboctahedron]"}, "lowest_mixture_of_other_formulas": [{"formula": "Au3Zn", "space_group": "Cmce", "share_of_atoms": 0.75, "formation_energy_eV_per_atom": -0.149, "structure_is_from": "the Materials Project"}, {"formula": "AgAu3", "space_group": "Pm-3m", "share_of_atoms": 0.25, "formation_energy_eV_per_atom": -0.06, "structure_is_from": "the Materials Project"}], "energy_above_that_mixture_meV_per_atom": 19}, "structure": {"cell": {"a": 4.079, "c": 16.202}, "sites": [["Ag", "1a", 0, 0, 0], ["Au", "1c", 0.5, 0.5, 0], ["Au", "1d", 0.5, 0.5, 0.5], ["Au", "2h", 0.5, 0.5, 0.2535], ["Au", "4i", 0, 0.5, 0.1298], ["Au", "4i", 0, 0.5, 0.3765], ["Zn", "1b", 0, 0, 0.5], ["Zn", "2g", 0, 0, 0.2502]], "relaxed_in": "r²SCAN", "before_relaxation": {"source": "a calculated one from the Alexandria database", "space_group": "P4/mmm", "cell": {"a": 4.161, "c": 16.101}, "sites": [["Ag", "1a", 0, 0, 0], ["Au", "1c", 0.5, 0.5, 0], ["Au", "1d", 0.5, 0.5, 0.5], ["Au", "2h", 0.5, 0.5, 0.2533], ["Au", "4i", 0, 0.5, 0.1296], ["Au", "4i", 0, 0.5, 0.3767], ["Zn", "1b", 0, 0, 0.5], ["Zn", "2g", 0, 0, 0.25]]}}, "notes_on_the_results": {"notes": ["The relaxed crystal is itself among the listed phases, one from Alexandria.", "No lower state came from starting with parallel spins."]}, "run_times": {"relaxation_and_ground_state": ["The learned potential PET-MAD, first guess at the structure, which DFT may not use (16 atoms): 13 s on 4 vCPUs (AMD EPYC).", "r²SCAN single point, 4 runs (16 atoms): from 14 s (144 k-points, light settings) to 38 s (144 k-points, spin-polarised, light settings) on 4 vCPUs (Intel Xeon), summing to 2.0 min.", "r²SCAN single point (16 atoms, 768 k-points): 31 s on 16 vCPUs (Intel Xeon).", "r²SCAN relaxation, 2 runs (16 atoms): 26 s (243 k-points, 6 steps) and 61 s (768 k-points, 5 steps) on 16 vCPUs (Intel Xeon).", "r²SCAN single point with band energies (16 atoms, 196 k-points, bands at 103 k-points): 23 s on 16 vCPUs (Intel Xeon).", "r²SCAN single point with density of states (16 atoms, 98 k-points, 784-point k-mesh for the density of states): 30 s on 16 vCPUs (Intel Xeon).", "r²SCAN+SOC single point with density of states (16 atoms, 98 k-points, 784-point k-mesh for the density of states): 76 s on 16 vCPUs (Intel Xeon).", "Together these used 75 vCPU-minutes."]}}